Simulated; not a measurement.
{"formula": "Tl3BSe3", "space_group": "P2_1/m", "property": "effective masses", "method": {"name": "r²SCAN+rVV10 without spin–orbit coupling or phonons, as the bare bands' conductivity masses, averaged over each edge's carriers at 300 K", "program": "The DFT code and BoltzTraP2 26.3.1", "known_error": "In our tests against HSE06 with spin–orbit coupling, r²SCAN's mean masses were 8% off for the electrons of 12 semiconductors and 13% off for the holes of nine, which were mostly too light."}, "notes": ["A carrier's mass is the harmonic mean over directions.", "The distance to the next band is the least at one k-point, among the states within 0.1 eV of the edge.", "Spin–orbit coupling on its heavy atoms can change the masses markedly.", "Coordinates of k are in the reciprocal axes of the conventional cell.", "The remaining notes are on the crystal's structure and ground state.", "Without spin–orbit coupling, a narrow gap in r²SCAN+rVV10 of a compound of Sb, Te, Hg or Tl can be too wide as well as too narrow.", "With spin–orbit coupling a gap in r²SCAN+rVV10 is usually too narrow, so it needn't be nearer the real one than the gap without."], "values": {"electron_mass_mₑ": 0.3, "electron_masses_by_direction_mₑ": {"along b": 0.2, "at 16° from a": 0.25, "at 16° from the normal to the ab plane": 0.94}, "electron_density_of_states_mass_mₑ": 0.58, "effective_density_of_conduction_states_at_300_K_per_cm3": 1.1e+19, "conduction_bottom_at": "near k = (0.43, 0, −0.56)", "distance_to_the_next_conduction_band_eV": 0.2, "hole_mass_mₑ": 0.52, "hole_masses_by_direction_mₑ": {"at 18° from c": 0.32, "along b": 0.48, "at 18° from the normal to the bc plane": 1.8}, "hole_density_of_states_mass_mₑ": 0.92, "effective_density_of_valence_states_at_300_K_per_cm3": 2.2e+19, "valence_top_at": "near k = (0.15, 0, −0.43)", "distance_to_the_next_valence_band_eV": 0.21}, "structure": {"cell": {"a": 5.546, "b": 10.098, "c": 6.832, "beta": 97.01}, "sites": [["Tl", "2e", 0.1921, 0.25, 0.0201], ["Tl", "4f", 0.2679, 0.5571, 0.6672], ["B", "2e", 0.6071, 0.25, 0.7389], ["Se", "2e", 0.3106, 0.25, 0.5519], ["Se", "4f", 0.2456, 0.5822, 0.1669]], "relaxed_in": "r²SCAN+rVV10", "starting_structure": "a measured one from the Crystallography Open Database"}, "ground_state": {"method": "r²SCAN+rVV10", "program": "dft", "energy_above_hull_meV_per_atom": 0, "magnetic_order": "none"}, "run_times": {"this_property": ["r²SCAN+rVV10 single point with band energies, 6 runs (14 atoms, 24 k-points): from 11 s (bands at 52 k-points) to 28 s (bands at 269 k-points) on 16 vCPUs (AMD EPYC), summing to 2.2 min.", "r²SCAN+rVV10 single point with band energies (14 atoms, 24 k-points, bands at 2 k-points): 13 s on 4 vCPUs (AMD EPYC).", "BoltzTraP2, band interpolation and Boltzmann transport (14 atoms, 4 bands, 786 irreducible k-points): 22 s on 4 vCPUs (Intel Xeon).", "Together these used 37 vCPU-minutes."]}}